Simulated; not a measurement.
{"series": "N on Ge's site in different crystals, at a charge of −1, as a scatterer of heat", "what_changes": "the host, in order of its own conductivity", "about": "These values are gathered from the members' own records, and the series may have further members that aren't given here. A pair of members is compared in the methods that have both. The methods disagree on it if two put it in opposite orders, each by more than any stated margin, and it's otherwise too close to tell if one is within that margin. Signs are counted likewise. A percentage is null where the mean size is within the margin. Agreement between methods doesn't show that they're right.", "quantities": [{"quantity": "the thermal resistivity that 1e20 defects per cm³ add at 300 K, in m K/kW", "methods_and_checks": ["Each value is from VASP's force constants in that method, our T-matrix for one defect, and phono3py's Boltzmann equation, with our own sum over the three lowest branches. HSE06 and PBEsol take part of their force constants from r²SCAN, so the three aren't independent. Scattering by free carriers is left out, and for dopants that give them the measured added resistivity is typically four times r²SCAN's. For other impurities r²SCAN's is typically off by a factor of 1.6, either way. Both missed our pass mark of 1.5. Defects nearly always lower the conductivity, so the tally of signs says little here."], "members": [{"member": "Ge", "note": "It's rough in HSE06 and PBEsol, for a reason that its own record gives.", "r²SCAN": 7.72, "HSE06": 7.47, "PBEsol": 6.91}, {"member": "ordered SiGe", "note": "In r²SCAN the guest has moved 0.8 Å off the site of the Ge that it replaces, so it isn't a plain substitution.", "r²SCAN": 22.9}]}, {"quantity": "the fall in the conductivity, as a mean over directions, at 300 K with 1e20 defects per cm³, in per cent", "methods_and_checks": ["Each value is from VASP's force constants in that method, our T-matrix for one defect, and phono3py's Boltzmann equation, with our own sum over the three lowest branches. HSE06 and PBEsol take part of their force constants from r²SCAN, so the three aren't independent. Scattering by free carriers is left out, and for dopants that give them the measured added resistivity is typically four times r²SCAN's. For other impurities r²SCAN's is typically off by a factor of 1.6, either way. Both missed our pass mark of 1.5. Defects nearly always lower the conductivity, so the tally of signs says little here."], "members": [{"member": "Ge", "note": "It's rough in HSE06 and PBEsol, for a reason that its own record gives.", "r²SCAN": 30.9, "HSE06": 32.2, "PBEsol": 25.1}, {"member": "ordered SiGe", "note": "In r²SCAN the guest has moved 0.8 Å off the site of the Ge that it replaces, so it isn't a plain substitution.", "r²SCAN": 74.6}]}, {"quantity": "the guest's mean stiffness against being moved alone, as a change in per cent from that of the atom that it replaces", "methods_and_checks": ["Each value is from VASP's force constants in that method, our T-matrix for one defect, and phono3py's Boltzmann equation, with our own sum over the three lowest branches. HSE06 and PBEsol take part of their force constants from r²SCAN, so the three aren't independent. Scattering by free carriers is left out, and for dopants that give them the measured added resistivity is typically four times r²SCAN's. For other impurities r²SCAN's is typically off by a factor of 1.6, either way. Both missed our pass mark of 1.5."], "members": [{"member": "Ge", "note": "It's rough in HSE06 and PBEsol, for a reason that its own record gives.", "r²SCAN": -48.0, "HSE06": -44.0, "PBEsol": -40.0}, {"member": "ordered SiGe", "note": "In r²SCAN the guest has moved 0.8 Å off the site of the Ge that it replaces, so it isn't a plain substitution.", "r²SCAN": 10.0}]}]}